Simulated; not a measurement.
{"formula": "K2CrO4", "space_group": "Pnma", "property": "the optical frequencies, with the atoms that move in each", "method": {"name": "lattice dynamics at Γ, starting from the crystal as relaxed in vdW-DF2", "program": "VASP 6.6.1", "run_in": "vdW-DF2", "as_run": ["VASP calculated the vibrations at Γ from displacements in vdW-DF2, for the relaxed crystal."], "in_general": "The harmonic frequencies at the zone centre of the primitive cell are calculated in the ground state's own method and magnetic order, for a metal or an insulator. They leave out the longitudinal shift, anharmonicity and the rest of the zone, so they can't show that a crystal is stable. Against 15 or more crystals' measurements, r²SCAN's and HSE06's highest frequency was typically 2 or 3% off, more if soft. Our DFT code gives the force constants, or VASP the forces on displaced atoms, from which our own scripts take them. The scripts impose the crystal's symmetry and the acoustic sum rule, and find the modes."}, "notes": ["VASP calculated the vibrations at Γ from displacements in vdW-DF2, for the relaxed crystal."], "caution": "Some of these results are doubtful; see the notes after them.", "values": {"lowest_optical_vibration_at_Γ_in_cm⁻¹": -22, "highest_vibration_at_Γ_without_the_longitudinal_shift_in_cm⁻¹": 904}, "structure": {"cell": {"a": 7.731, "b": 6.015, "c": 10.515}, "sites": [["K", "4c", 0.0097, 0.25, 0.2006], ["K", "4c", 0.3348, 0.25, 0.9179], ["Cr", "4c", 0.2723, 0.25, 0.5797], ["O", "4c", 0.1944, 0.25, 0.4302], ["O", "4c", 0.4884, 0.25, 0.5779], ["O", "8d", 0.1994, 0.0223, 0.6548]], "relaxed_in": "vdW-DF2", "starting_structure": "a measured one from the Crystallography Open Database"}, "notes_on_the_results": {"notes": ["Optical vibrations at Γ in cm⁻¹, each with the element that has the largest share of its kinetic energy: 22i (94% O), 19i (61% O), 31 (63% O), 33 (95% O), 44 (65% O), 48 (62% O), 59 (66% O), 60 (37% K), 69 (67% O), 72 (61% K), 83 (83% O), 85 (36% K), 85 (42% K), 87 (86% K), 89 (75% K), 92 (78% K), 92 (73% K), 95 (45% O), 103 (70% K), 104 (76% O), 105 (55% K), 105 (90% O), 105 (72% K), 109 (66% O), 110 (40% K), 114 (61% K), 114 (53% O), 120 (78% O), 120 (61% O), 126 (77% K), 130 (63% K), 137 (94% K), 137 (68% K), 138 (58% K), 141 (69% K), 145 (83% K), 147 (72% K), 147 (78% K), 150 (68% K), 159 (77% K), 162 (72% K), 166 (58% K), 166 (66% K), 171 (96% K), 175 (86% K), 328 (100% O), 331 (99% O), 334 (99% O), 334 (100% O), 336 (100% O), 340 (100% O), 341 (99% O), 346 (99% O), 373 (75% O), 376 (75% O), 377 (76% O), 378 (74% O), 379 (77% O), 379 (77% O), 380 (77% O), 386 (77% O), 390 (77% O), 392 (79% O), 393 (79% O), 395 (77% O), 838 (85% O), 839 (97% O), 839 (94% O), 841 (97% O), 848 (82% O), 856 (67% O), 857 (67% O), 857 (67% O), 858 (72% O), 858 (67% O), 862 (70% O), 869 (70% O), 883 (67% O), 886 (69% O), 896 (67% O), 904 (69% O). In a polar crystal these are the transverse frequencies.", "The lowest frequency is too near zero to tell whether the crystal would distort, since for such a vibration a real one under 31 cm⁻¹ can't be told from an imaginary one.", "By site, the lowest vibration's kinetic energy is 51% O3 and 40% O1.", "With an imaginary vibration, no element's frequency in step with its copies is given, nor the root mean square of all."], "on_the_method": {"caveats": ["The lowest frequency is too near zero to tell whether the crystal would distort, since for such a vibration a real one under 31 cm⁻¹ can't be told from an imaginary one."]}}, "run_times": {"this_calculation": ["VASP, vdW-DF2 forces in one displaced cell for Γ phonons, 26 runs (28 atoms, 36 k-points): 6.9 to 18 min each on 16 vCPUs, summing to 4.4 h."]}}